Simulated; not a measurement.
{"formula": "PdRuF6", "space_group": "P-31c", "property": "altermagnetism and spin splitting", "method": {"name": "r²SCAN", "program": "dft", "known_error": "Its classing of a given order agreed with a second analysis for all 137 antiferromagnets in our tests, so it is as sure as the calculated order and structure."}, "notes": ["These values belong to the calculated collinear order, which may well not be the real one, and another order would have others.", "The remaining notes are on the crystal's structure and ground state.", "r²SCAN can choose the wrong magnetic order, or give one to a crystal that really has none."], "caution": "The crystal's structure or ground state is in some doubt; see the notes after the results.", "structure": {"cell": {"a": 4.995, "c": 9.596}, "sites": [["Pd", "2c", "1/3", "2/3", 0.25], ["Ru", "2b", 0, 0, 0], ["F", "12i", 0.0125, 0.317, 0.6182]], "relaxed_in": "r²SCAN", "starting_structure": "a calculated one from the Alexandria database"}, "values": {"is_altermagnet": false, "largest_spin_moment_within_a_sphere_μB": 1.34, "best_other_order_less_best_altermagnet_meV_per_magnetic_atom": -82}, "ground_state": {"method": "r²SCAN", "program": "dft", "energy_above_hull_meV_per_atom": 7, "magnetic_order": "antiferromagnetic", "kind_of_order_is_decided_in_this_method": false}, "notes_on_the_results": {"notes": ["In the calculated order, spins are opposed in 1/3 of the Pd–Ru pairs at 3.75 Å and in none of the Ru–Ru pairs at 4.80 Å. The real crystal's pattern can be another.", "It isn't an altermagnet, since a translation takes one spin's atoms to the other's, which makes the two spins' bands the same at every k-point. Of the orders that were searched, the best altermagnet lies 82 meV per Pd or Ru atom higher. That compares the best order of each sort on the structure and k-points of the search's rougher runs, and so leaves out what each gains by relaxing.", "The remaining notes are on the crystal's structure and ground state.", "The crystal lies 7 meV per atom above another structure of this formula, one from Alexandria in space group R-3.", "The magnetic order is undecided, since the states that were compared may fill their orbitals differently.", "In its magnetic order, a distortion strains the crystal by up to 0.4% and shifts atoms by up to 0.05 Å, which is averaged out in the structure that is given.", "Without a U, the gap in r²SCAN of a compound with moments on an open d shell can be several times too narrow.", "The ground state leaves out spin–orbit coupling, which is strong on Ru, and can change or remove the moments, and with them the order and any gap."]}}